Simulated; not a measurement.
{"formula": "Y4GeTe4", "space_group": "C2/m", "property": "point defect", "of": {"defect": "Mn on Y's site", "site": ["Y", "4i", 0.4102, 0, 0.0944]}, "method": {"name": "r²SCAN+rVV10 supercell at one k-point, searched from several starting structures in PBEsol, corrected for its size, and set against HSE06's band edges", "program": "VASP 6.6.1, with our DFT code for the band edges and the permittivity, and pydefect 0.10.1 for the correction", "known_error": "Twenty-nine levels of Ti to Cu, nearly all in tetrahedral semiconductors, were 0.2 eV from measured ones on average, but both in gaps of over 3.5 eV were 0.8 too high; formation energies were 0.5 eV off for Schottky and Frenkel pairs, nearly all in halides, and a like calculation of neutral oxygen vacancies was 0.8 eV off; those tests had no host whose gap r²SCAN closes."}, "notes": ["Where Mn has a partly filled d or f shell, its levels are less sure, since r²SCAN misplaces such a shell."], "caution": "Some of these results are doubtful; see the notes after them.", "values": {"host_band_gap_eV": 0.17, "stable_charges": [0, -1], "transition_levels": [{"charges": "0/-1", "above_valence_band_eV": 0.03, "below_conduction_band_eV": 0.14}], "formation_energy_with_fermi_level_at_valence_band_top_eV": {"+1": 1.84, "0": 1.49, "-1": 1.53}, "formation_energy_with_fermi_level_in_mid_gap_eV": 1.44, "growth_for_these_energies": {"favours_the_defect": "most", "chemical_potentials_from_elements_at_0_K_eV": {"Mn": -0.4, "Y": -2.23}, "in_equilibrium_with": ["elemental Ge", "solid Y₂Te₃ from the Materials Project", "solid YMn₂Ge₂ from the Materials Project"]}, "unpaired_electrons": {"0": 4, "-1": 5}}, "structure": {"cell": {"a": 14.326, "b": 4.29, "c": 10.53, "beta": 120.02}, "sites": [["Y", "4i", 0.1922, 0, 0.2917], ["Y", "4i", 0.4102, 0, 0.0944], ["Ge", "2a", 0, 0, 0], ["Te", "4i", 0.1945, 0, 0.7979], ["Te", "4i", 0.3987, 0, 0.5952]], "relaxed_in": "r²SCAN+rVV10", "starting_structure": "a guess, made by putting other elements into another crystal's structure, and relaxing or resizing it with learned potentials"}, "ground_state": {"method": "r²SCAN+rVV10", "program": "our DFT code", "energy_above_hull_meV_per_atom": 0, "magnetic_order": "none"}, "notes_on_the_results": {"notes": ["Charges from +4 to −2 were calculated, in a supercell of 54 atoms whose images lie 11.3 Å apart. There, at one mean-value k-point, away from Γ, VASP relaxed 43 defect structures with PBEsol, and then, with r²SCAN+rVV10, the best at each charge that the defect held. A relaxation stops, often at its first step in the second functional, once it is predicted to gain under 4 meV more in the first or 8 meV in the second, and that gain is counted. One that runs out of steps may have up to 50 meV left. The size correction (after Kumagai and Oba) uses a static permittivity of 17 to 24 by axis, from our DFT code's perturbation theory with r²SCAN. That functional gives this crystal next to no gap, so the permittivity is a rough one, from a coarse k-mesh that avoids the points of high symmetry. Of two sites it is on the one that is lowest at a charge of +4, by 0.06 eV in PBEsol. Its other charges were started only there, and on another site its levels may differ.", "Aligned by the mean electrostatic potential, HSE06's valence-band top lies 0.13 eV below r²SCAN+rVV10's, and its conduction-band bottom 0.05 eV above r²SCAN+rVV10's, whose gap is 0.00 eV with the supercell's settings. Since its bands meet or nearly do, r²SCAN+rVV10's edges needn't be the same states as HSE06's, so whatever rests on them is rough. Spin–orbit coupling is left out, and may narrow that gap by up to a few tenths of an eV. Unless it is said below, a deep level stays put while those edges move, so its depth changes by that edge's shift.", "No positive state was found to be stable in the gap (though the crossing (+1/0) lies only 0.35 eV inside the valence band).", "At a charge of 0, with four unpaired electrons and 90% of the atoms' spin on one Mn, it has 2 Ge at 2.62 Å and 2 Te at 2.94 Å, where Y had 2 Ge at 2.92 Å and 4 Te at 3.04 to 3.14 Å (of which 2 Te are now 3.45 to 3.48 Å away), and lies 0.4 Å off the site. At a charge of −1, with five unpaired electrons and 94% of the atoms' spin on one Mn, it has 2 Ge at 2.65 Å and 2 Te at 2.96 to 3.00 Å, where Y had 2 Ge at 2.92 Å and 4 Te at 3.04 to 3.14 Å (of which 2 Te are now 3.52 Å away), and lies 0.5 Å off the site.", "With the Fermi level at the valence-band top, the formation energy is 5.63 eV at a charge of +4, 4.42 eV at +2 and 4.58 eV at −2. By these runs those charges are never stable, and in a larger cell the defect may not keep them.", "At a charge of +1, where it isn't stable, the last carriers may be the band's own, which only so small a cell holds near the defect. Only the nearest neighbours are listed, so longer bonds may be left out.", "The remaining notes are on the crystal's structure and ground state.", "The ground state's bands, in r²SCAN+rVV10, touch or overlap only slightly, and that functional can close a real gap."]}, "run_times": {"this_property": ["Our DFT code, r²SCAN single point (9 atoms, 36 k-points): 16 s on 4 vCPUs (Intel Xeon).", "Our DFT code, r²SCAN single point (9 atoms, 300 k-points): 16 s on 16 vCPUs (Intel Xeon).", "Our DFT code, r²SCAN single point with band energies, 2 runs (9 atoms, 180 k-points): 9 s (bands at 27 k-points) and 21 s (bands at 233 k-points) on 16 vCPUs.", "Our DFT code, r²SCAN single point with band energies (9 atoms, 81 k-points, bands at 4 k-points): 22 s on 4 vCPUs (Intel Xeon).", "Our DFT code, HSE06 single point with band energies, 2 runs (9 atoms, 81 k-points, bands at 5 k-points): 3.5 to 4.8 min each on 16 vCPUs.", "Our DFT code, r²SCAN DFPT permittivity and Born charges with their ground state (9 atoms, 30 k-points): 2.5 min on 16 vCPUs (Intel Xeon).", "Our DFT code, r²SCAN DFPT Γ-point phonons with their ground state (9 atoms, 30 k-points): 4.7 min on 16 vCPUs (AMD EPYC).", "pydefect, finite-size charge corrections, 44 runs: 2 to 3 s each on 4 vCPUs, summing to 1.9 min.", "Its runs, timed or not, include those on the perfect crystal, and any on an element, but not those behind its hull of competing phases."]}}